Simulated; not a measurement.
{"formula": "RbPb3Cl7", "space_group": "C2/m", "property": "refractive index and optical absorption", "method": {"name": "r²SCAN with spin–orbit coupling, by independent particles, with the shift that would give HSE06's gap without the coupling, and without excitons, local fields or phonons", "program": "dft", "known_error": "In our tests it missed 15 measured gaps of compounds of Tl, Pb or Bi by 0.4 eV on average, mostly too low, and eight refractive indices were 4% too high."}, "notes": ["Each transition is smeared by 0.1 eV, which limits how well an onset is placed.", "In our tests on five halides of Tl or Pb, HSE06's gap with the coupling was 0.4 to 1.0 eV narrower than the measured one.", "The remaining notes are on the crystal's structure and ground state.", "Without spin–orbit coupling, the gap in r²SCAN+rVV10 of a halide of Tl or Pb is typically about 10% too narrow.", "With spin–orbit coupling a gap in r²SCAN+rVV10 is usually too narrow, so it needn't be nearer the real one than the gap without."], "values": {"refractive_index_at_long_wavelengths": 2.06, "electronic_permittivity": 4.26, "refractive_index_at_589_nm": 2.16, "refractive_index_at_589_nm_by_polarisation": {"along c": 2.11, "perpendicular to the bc plane": 2.13, "along b": 2.24}, "birefringence_at_long_wavelengths": 0.105, "birefringence_at_589_nm": 0.137, "abbe_number": 14, "onset_of_direct_absorption_at_1_per_μm_eV": 3.69, "onset_above_band_gap_eV": 0.17, "onset_of_direct_absorption_at_10_per_μm_eV": 3.78, "direct_absorption_at_589_nm_per_μm": 0, "efficiency_of_an_ideal_solar_cell_0.5_μm_thick_by_direct_absorption_percent": 0.6}, "structure": {"cell": {"a": 9.034, "b": 10.609, "c": 7.088, "beta": 107.45}, "sites": [["Rb", "2a", 0, 0, 0], ["Pb", "2b", 0, 0.5, 0], ["Pb", "4h", 0, 0.2698, 0.5], ["Cl", "2c", 0, 0, 0.5], ["Cl", "4i", 0.3454, 0, 0.2953], ["Cl", "8j", 0.1785, 0.2921, 0.2194]], "relaxed_in": "r²SCAN+rVV10", "starting_structure": "a calculated one from the Alexandria database"}, "ground_state": {"method": "r²SCAN+rVV10", "program": "dft", "energy_above_hull_meV_per_atom": 64, "magnetic_order": "none"}, "notes_on_the_results": {"notes": ["Every transition is moved up by 0.54 eV, which without the coupling would make the least direct gap 4.29 eV, as in HSE06. The coupling narrows r²SCAN's least direct gap by 0.60 eV, to 3.15 eV, which the shift makes 3.69 eV. It narrows r²SCAN's band gap by 0.52 eV, and the same change turns the 4.05 eV in HSE06 into 3.53 eV.", "The polarisations' onsets lie close together: their spread, from where one reaches 1 per μm to where all do, is 0.01 eV.", "Up to 11 eV, the mean ε₂, smoothed by 0.1 eV, has peaks of 3.3 at 4.0 eV and 6.3 at 5.7 eV.", "Without the coupling, by the same functional and shift, absorption would reach 1 per μm at 4.29 eV, which is 0.24 eV above its band gap of 4.05 eV; the spread between polarisations would be 0.15 eV; the index at 589 nm would be 2.09; the Abbe number would be 19.8; a film's efficiency would be 0.0%."]}, "run_times": {"this_property": ["r²SCAN single point, 2 runs (11 atoms): 11 s (36 k-points) and 17 s (120 k-points) on 4 vCPUs (Intel Xeon).", "r²SCAN single point with band energies (11 atoms, 36 k-points, bands at 74 k-points): 9 s on 16 vCPUs (Intel Xeon).", "r²SCAN single point with band energies, 2 runs (11 atoms, 36 k-points): 15 s (bands at 30 k-points) and 22 s (bands at 53 k-points) on 4 vCPUs (Intel Xeon).", "HSE06 single point with band energies (11 atoms, 18 k-points, bands at 8 k-points): 22 s on 16 vCPUs (Intel Xeon).", "r²SCAN+SOC single point with band energies (11 atoms, 36 k-points, with a search for the band edges over many further k-points): 12 s on 16 vCPUs (AMD EPYC).", "r²SCAN+SOC single point with independent-particle optics (11 atoms, 45 k-points, 1,215-point k-mesh for the optics, 216 bands): 11 min on 16 vCPUs (Intel Xeon).", "r²SCAN single point with independent-particle optics (11 atoms, 45 k-points, 1,215-point k-mesh for the optics, 108 bands): 2.0 min on 16 vCPUs (Intel Xeon).", "r²SCAN single point with independent-particle optics (11 atoms, 48 k-points, 108 bands, k·p interpolation between the k-points): 73 s on 4 vCPUs (Intel Xeon).", "Together these used 3.7 vCPU-hours."]}}